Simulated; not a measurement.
{"formula": "Ge2SiO6", "space_group": "C2/c", "property": "point defect", "of": {"defect": "Ge on Si's site"}, "method": {"name": "HSE06 supercell at one k-point, with the atoms held where r²SCAN left them after a search in PBEsol, and corrected for its size", "program": "VASP 6.6.1, with our DFT code for the band gap and the permittivities, and pydefect 0.10.1 for the correction"}, "notes": ["Charges from +2 to −2 were calculated, in a supercell of 72 atoms whose images lie 10.6 Å apart. There, at one mean-value k-point, away from Γ, VASP relaxed 14 defect structures with PBEsol, and then, with r²SCAN, the best at each charge that the defect held. A relaxation stops, often at its first step in the second functional, once it is predicted to gain under 4 meV more in the first or 8 meV in the second, and that gain is counted. One that runs out of steps may have up to 50 meV left. The size correction (after Kumagai and Oba) uses a static permittivity of 4.0 to 5.1 by axis.", "An electron that might trap itself beside it wasn't sought.", "The remaining notes are on the crystal's structure and ground state.", "The crystal's structure is within 0.1 Å of space group Ibam.", "The gap in r²SCAN is typically 20 to 30% too narrow, by our tests."], "caution": "Some of these results are doubtful; see the notes after them.", "structure": {"cell": {"a": 10.689, "b": 11.198, "c": 5.162, "beta": 118.77}, "sites": [["Ge", "8f", 0.2495, 0.0839, 0.378], ["Si", "4e", 0, 0.2509, 0.25], ["O", "8f", 0.0983, 0.3329, 0.537], ["O", "8f", 0.0989, 0.169, 0.1604], ["O", "8f", 0.2485, 0.0496, 0.7076]], "relaxed_in": "r²SCAN", "starting_structure": "a calculated one from the Alexandria database"}, "values": {"stable_charges": null, "transition_levels": null}, "ground_state": {"method": "r²SCAN", "program": "our DFT code", "energy_above_hull_meV_per_atom": 76, "magnetic_order": "none"}, "notes_on_the_results": {"notes": ["VASP then ran HSE06 on two of the defect's structures and on the perfect cell, with the atoms held. Those are the states that were stable in r²SCAN or might become so, and the hybrid hasn't tested any other charge. The valence-band top is the perfect cell's highest level, moved by r²SCAN's step from its k-point to the true top, and the gap of 5.9 eV is HSE06's by our DFT code.", "Its levels in HSE06 aren't settled, since the study in r²SCAN, with self-interaction taken out, traps a hole on it, and the hybrid binds it less than that study does, and by under 0.6 eV if at all, on a structure from that study.", "Counting from the valence-band top, the study from r²SCAN's energies, in the same gap, has (+1/0) at 0.77 eV. That study's energy at a charge of +1 isn't plain r²SCAN's, whose self-interaction tends to spread a carrier. The trapped hole's energy is taken from its orbital, as calculated in the same structure without that carrier. Not all of that study's levels are settled.", "These further numbers aren't settled. By HSE06's own states, at +1 and 0, (+1/0) lies 0.20 eV inside the valence band, and the charge is 0 throughout the gap."], "on_the_method": {"known_error": "This sort of defect wasn't checked systematically, but donors' levels deeper than 0.1 eV were 0.3 eV from measured ones on average, and anion vacancies' 0.5 eV."}}, "run_times": {"this_property": ["Our DFT code, r²SCAN single point, 2 runs (18 atoms): 11 s (45 k-points) and 33 s (144 k-points) on 4 vCPUs (Intel Xeon).", "Our DFT code, HSE06 single point with band energies (18 atoms, 18 k-points, bands at 1 k-point): 44 s on 16 vCPUs (AMD EPYC).", "Our DFT code, r²SCAN single point with band energies (18 atoms, 81 k-points, bands at 4 k-points): 22 s on 4 vCPUs (Intel Xeon Platinum 8488C).", "Our DFT code, r²SCAN DFPT Γ-point phonons, permittivity and Born charges with their ground state (18 atoms, 45 k-points, further k-points of its own for the field's response): 25 s on 16 vCPUs (AMD EPYC).", "pydefect, finite-size charge corrections, 15 runs: 3 to 5 s each on 4 vCPUs, summing to 50 s.", "Its runs, timed or not, include those on the perfect crystal, and the semilocal search for the defect's structures."]}}